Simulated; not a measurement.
{"formula": "CuH", "space_group": "P6_3mc", "property": "the elastic constants, and the bulk, shear and Young's moduli", "method": {"name": "small strains, starting from the crystal as relaxed in BEEF-vdW", "program": "VASP 6.6.1", "run_in": "BEEF-vdW", "as_run": ["VASP strained the relaxed crystal, in BEEF-vdW."], "in_general": "The cell is strained slightly along each independent direction, its atoms are relaxed, and the elastic constants are read from the stresses, in the ground state's own method and magnetic order. The moduli are Hill's means for a dense polycrystal at 0 K. They say how a perfect crystal gives at first, and nothing of when it yields or breaks. Our DFT code, VASP or ABINIT gives the forces and stresses, and our own scripts fit the constants to them. Outside our DFT code they also relax the atoms, and they correct VASP's stress for its cutoff."}, "notes": ["VASP strained the relaxed crystal, in BEEF-vdW."], "structure": {"cell": {"a": 2.887, "c": 4.644}, "sites": [["Cu", "2b", "1/3", "2/3", 0], ["H", "2b", "1/3", "2/3", 0.3791]], "relaxed_in": "BEEF-vdW", "starting_structure": "a measured one from the Crystallography Open Database"}, "values": {"bulk_modulus_in_GPa": 94, "shear_modulus_in_GPa": 30, "Young's_modulus_in_GPa": 80}, "notes_on_the_results": {"notes": ["Elastic constants in GPa (atoms relaxed under strains of about 1%, x along a and y in the plane of a and b): C₁₁ = 134, C₁₂ = 74.5, C₁₃ = 75.3, C₃₃ = 131, C₄₄ = 30.5.", "A polycrystal, by Hill's mean: bulk modulus 94.3 GPa, shear modulus 29.6 GPa, Young's modulus 80.5 GPa, Poisson's ratio 0.36."]}, "run_times": {"this_calculation": ["The learned potential PET-OMat, finite-difference Hessian to precondition DFT's relaxation, 4 runs (4 atoms): 10 s each on 4 vCPUs (AMD EPYC), summing to 40 s.", "VASP, BEEF-vdW relaxation in a fixed cell for the elastic constants, 4 runs (4 atoms, 1,764 k-points): from 36 s (2 steps) to 2.4 min (3 steps) on 16 vCPUs (Intel Xeon), summing to 5.5 min.", "Together these used 91 vCPU-minutes."]}}